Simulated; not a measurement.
{"formula": "NiGe", "space_group": "Pnma", "property": "vacancy", "of": {"defect": "Ni vacancy", "charge": 0}, "method": {"name": "r²SCAN supercell, relaxed in a fixed cell", "program": "dft", "known_error": "In 25 pure metals the vacancy's energy was 0.3 eV from the measured one on average and up to 1.1 eV off; no alloy or metallic compound was checked, and of magnetic compounds only two oxides, whose O vacancies were 0.3 and 0.9 eV too high."}, "notes": ["It is in a supercell of 64 atoms that repeats every 10.5 Å.", "In the compound the chemical potential of Ni is at most its element's, and wherever it is lower, the vacancy costs less by as much."], "structure": {"cell": {"a": 5.295, "b": 3.464, "c": 5.794}, "sites": [["Ni", "4c", 0.0053, 0.25, 0.1925], ["Ge", "4c", 0.1904, 0.25, 0.5869]], "relaxed_in": "r²SCAN", "starting_structure": "a measured one from the Crystallography Open Database"}, "values": {"formation_energy_with_its_atom_put_in_its_element_eV": 1.3, "the_same_with_no_atom_moved_eV": 1.49, "element_as": "ferromagnetic fcc Ni (space group Fm-3m)", "change_of_net_moment_muB": 0.0}, "ground_state": {"method": "r²SCAN", "program": "dft", "energy_above_hull_meV_per_atom": 0, "magnetic_order": "none"}, "notes_on_the_results": {"notes": ["Relaxing moves the nearest atoms: 6 Ge by 0.06 to 0.21 Å inwards; 2 Ni by under 0.01 Å on average.", "A learned potential (PET-OMat) gave DFT its first guess, and found no other low minimum by pushing the atoms around this vacancy."]}, "run_times": {"this_property": ["The learned potential PET-OMat, relaxations of a supercell with a vacancy (63 atoms, 1 defect position): 32 s on 16 vCPUs (AMD EPYC).", "r²SCAN relaxation in a fixed cell, 2 runs (3×3×3 k-mesh, 4 steps): 5.2 min (63 atoms) and 14 min (64 atoms) on 16 vCPUs.", "r²SCAN single point, 5 runs: from 10 s (8 atoms, 1,536 k-points) to 15 min (63 atoms, 192 k-points) on 16 vCPUs, summing to 35 min.", "r²SCAN single point (8 atoms, 216 k-points): 11 s on 4 vCPUs (AMD EPYC).", "Together these used 15 vCPU-hours.", "Its runs, timed or not, include those on the perfect crystal, but not any shared ones behind its element's energy."]}}